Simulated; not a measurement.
{"formula": "Sc3CrPd12", "space_group": "P4/mmm", "property": "altermagnetism and spin splitting", "method": {"name": "r²SCAN", "program": "dft", "known_error": "Its classing of a given order agreed with a second analysis for all 137 antiferromagnets in our tests, so it is as sure as the calculated order and structure."}, "notes": ["In the calculated order, spins are opposed in all of the Cr–Cr pairs at 3.95 Å and in none at 5.59 Å. The real crystal's pattern can be another.", "The remaining notes are on the crystal's structure and ground state.", "r²SCAN puts the magnetic metals Cr, Fe and Co too low in energy beside many of their compounds, so one that has been made can seem unstable, most of all where that element is among its competing phases.", "r²SCAN can give a metal moments that are too large, or that the real one lacks, and can choose the wrong order."], "values": {"is_altermagnet": false, "largest_spin_moment_within_a_sphere_μB": 3.47}, "structure": {"cell": {"a": 3.954, "c": 15.838}, "sites": [["Sc", "1a", 0, 0, 0], ["Sc", "2g", 0, 0, 0.2515], ["Cr", "1b", 0, 0, 0.5], ["Pd", "1c", 0.5, 0.5, 0], ["Pd", "1d", 0.5, 0.5, 0.5], ["Pd", "2h", 0.5, 0.5, 0.2526], ["Pd", "4i", 0, 0.5, 0.1262], ["Pd", "4i", 0, 0.5, 0.3783]], "relaxed_in": "r²SCAN", "starting_structure": "a calculated one from the Alexandria database"}, "ground_state": {"method": "r²SCAN", "program": "dft", "energy_above_hull_meV_per_atom": 7, "magnetic_order": "antiferromagnetic"}, "notes_on_the_results": {"notes": ["It isn't an altermagnet, since a translation takes one spin's atoms to the other's, which makes the two spins' bands the same at every k-point. None of the orders that were searched is one."]}}